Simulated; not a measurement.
{"formula": "HgZnS2", "space_group": "Pmc2_1", "property": "electric field gradients and quadrupole couplings", "method": {"name": "r²SCAN", "program": "dft", "known_error": "These runs use's own PAW data, which differ from the ground state's."}, "notes": ["The gradients are for atoms at rest. Vzz is the tensor's principal value of largest size. A coupling is the size of eQVzz/h, for the isotope's tabulated quadrupole moment Q (Stone, IAEA, INDC(NDS)-0833, 2021). A site's number counts its element's sites in the structure's order.", "Spin–orbit coupling is left out, which can move the gradients at and beside Hg. In our tests it moved some heavy elements' by next to nothing, and Bi's in Bi₂Se₃ by over half.", "We haven't compared a gradient at Hg with measurement, so the known error doesn't cover it."], "caution": "Some of these results are doubtful; see the notes after them.", "values": {"sites": {"Hg": {"Vzz_1e21_V_per_m2": -6.48, "asymmetry": 0.37, "Vzz_axis": "at 43° to its shortest bond (to S)", "isotope": "201Hg", "quadrupole_coupling_size_MHz": 60.6, "highest_NQR_line_MHz": 31.0}, "Zn": {"Vzz_1e21_V_per_m2": 1.07, "asymmetry": 0.44, "isotope": "67Zn", "quadrupole_coupling_size_MHz": 3.16, "highest_NQR_line_MHz": 0.916}, "S1": {"Vzz_1e21_V_per_m2": 2.13, "asymmetry": 0.67, "isotope": "33S", "quadrupole_coupling_size_MHz": 3.58, "highest_NQR_line_MHz": 1.92}, "S2": {"Vzz_1e21_V_per_m2": 1.58, "asymmetry": 0.85, "isotope": "33S", "quadrupole_coupling_size_MHz": 2.66, "highest_NQR_line_MHz": 1.48}}}, "structure": {"cell": {"a": 3.951, "b": 6.954, "c": 6.565}, "sites": [["Hg", "2a", 0, 0.1729, 0], ["Zn", "2b", 0.5, 0.3378, 0.4914], ["S", "2a", 0, 0.1808, 0.3885], ["S", "2b", 0.5, 0.3565, 0.847]], "relaxed_in": "r²SCAN", "starting_structure": "a calculated one from the Alexandria database"}, "ground_state": {"method": "r²SCAN", "program": "dft", "energy_above_hull_meV_per_atom": 29, "magnetic_order": "none"}, "notes_on_the_results": {"notes": ["Where the asymmetry is near 1, Vzz's sign and axis say little.", "The remaining notes are on the crystal's structure and ground state.", "Without spin–orbit coupling, a narrow gap in r²SCAN of a compound of Sb, Te, Hg or Tl can be too wide as well as too narrow."]}, "run_times": {"this_property": ["r²SCAN single point with electric field gradients (8 atoms, 224 k-points): 31 s on 4 vCPUs (Intel Xeon)."]}}